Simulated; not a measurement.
{"formula": "BiSc5Te4", "space_group": "Immm", "property": "band gap", "method": {"name": "HSE06, without phonons or spin–orbit coupling", "program": "dft", "known_error": "In our tests HSE06 closed several narrow gaps, of up to 0.3 eV, and an optical one of 0.75 eV. A zero can also be false where the real crystal has a lower symmetry."}, "notes": ["The calculation keeps the crystal's symmetry, so it could miss a gap that needs orbitals or charges to order, or atoms to pair."], "values": {"band_gap_eV": 0.0, "band_gap_with_spin_orbit_eV": null}, "structure": {"cell": {"a": 4.159, "b": 5.881, "c": 20.826}, "sites": [["Bi", "2a", 0, 0, 0], ["Sc", "2d", 0.5, 0, 0.5], ["Sc", "4j", 0.5, 0, 0.1007], ["Sc", "4j", 0.5, 0, 0.3], ["Te", "4i", 0, 0, 0.2006], ["Te", "4i", 0, 0, 0.3997]], "relaxed_in": "r²SCAN+rVV10", "starting_structure": "a calculated one from the Alexandria database"}, "ground_state": {"method": "r²SCAN+rVV10", "program": "dft", "energy_above_hull_meV_per_atom": 61, "band_gap_eV": 0.0, "band_gap_with_spin_orbit_eV": 0.0, "magnetic_order": "none"}, "notes_on_the_results": {"notes": ["HSE06 with spin–orbit coupling wasn't run, since so plain a metal would have no gap with it either."]}, "run_times": {"this_property": ["HSE06 single point with band energies (10 atoms, 64 k-points, bands at 11 k-points): 4.3 min on 16 vCPUs (Intel Xeon)."]}}